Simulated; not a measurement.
{"formula": "Sr2FeTaO6", "space_group": "Fm-3m", "property": "refractive index and optical absorption", "method": {"name": "r²SCAN+U by independent particles, moved to HSE06's gap, without excitons, local fields, phonons or spin–orbit coupling", "program": "dft", "known_error": "We have no test on magnets, and in our tests on 54 other crystals with direct gaps over 1.2 eV, it missed the refractive index measured below the gap by 3% on average."}, "notes": ["In a magnet one shift for all transitions is crude, and those within an ion's own shell, which colour many such crystals, are missing. Its magnetic order, with its orbitals, has less symmetry than the given structure, and so adds to any difference between polarisations. Domains, or warmth, would average that part out.", "Spin–orbit coupling, which is left out, narrows the band gap by an estimated 0.07 eV, and may move the onsets by as much.", "The onsets share the error of HSE06's gap. In our tests on 44 magnetic insulators of 3d metals, HSE06 missed the measured gap, mostly an edge of absorption, by 0.7 eV on average, and was usually too wide.", "The remaining notes are on the crystal's structure and ground state.", "In our tests on oxides, the gap in r²SCAN with a U missed measured ones by 0.5 eV on average, and was about as often too wide as too narrow.", "r²SCAN+U can choose the wrong magnetic order, or give one to a crystal that really has none."], "caution": "Some of these results are doubtful; see the notes after them.", "structure": {"cell": {"a": 7.959}, "sites": [["Sr", "8c", 0.25, 0.25, 0.25], ["Fe", "4a", 0, 0, 0], ["Ta", "4b", 0.5, 0.5, 0.5], ["O", "24e", 0.252, 0, 0]], "relaxed_in": "r²SCAN+U (U = 2.5 eV on Fe)", "starting_structure": "a calculated one from the Materials Project"}, "values": {"refractive_index_at_long_wavelengths": 2.09, "electronic_permittivity": 4.37, "refractive_index_at_589_nm": 2.15, "abbe_number": 23, "onset_of_direct_absorption_at_1_per_μm_eV": 3.75, "onset_above_band_gap_eV": 0.09, "onset_of_direct_absorption_at_10_per_μm_eV": 4.41, "direct_absorption_at_589_nm_per_μm": 0, "efficiency_of_an_ideal_solar_cell_0.5_μm_thick_by_direct_absorption_percent": 0.4}, "ground_state": {"method": "r²SCAN+U", "program": "dft", "energy_above_hull_meV_per_atom": 7, "magnetic_order": "antiferromagnetic"}, "notes_on_the_results": {"notes": ["Every transition is moved up by 0.96 eV, which makes the least direct gap 3.70 eV, as in HSE06. The band gap in HSE06 is 3.66 eV, and without phonons nothing is absorbed between the two.", "The transition across r²SCAN+U's least direct gap is weak: its Kane energy 2|p|²/m is 0.27 eV, as a mean over polarisations. That is summed over the 2 transitions within about 0.03 eV of the lowest. The first transition at that point whose mean Kane energy is 1 eV or more lies 1.13 eV higher.", "Some polarisation reaches 1 per μm at 3.74 eV, and at 3.90 eV all of them do, a spread of 0.16 eV.", "Up to 11 eV, the mean ε₂, smoothed by 0.1 eV, has 5 peaks, of which the lowest in energy and the most prominent are 0.70 at 4.0 eV, 7.3 at 5.3 eV, 5.9 at 7.3 eV and 4.4 at 9.8 eV.", "The order of its spins splits polarisations that the given structure makes alike, so the spread of the onsets is unsure, and the birefringence may owe something to that order.", "The remaining notes are on the crystal's structure and ground state.", "The crystal lies 7 meV per atom above another structure of this formula, one from the Materials Project in space group P2_1/c."]}, "run_times": {"this_property": ["HSE06 single point (20 atoms, 32 k-points, spin-polarised): 28 s on 16 vCPUs (AMD EPYC).", "r²SCAN+U single point with independent-particle optics (20 atoms, 196 k-points, 182 bands, k·p interpolation between the k-points, spin-polarised): 50 s on 16 vCPUs (AMD EPYC).", "r²SCAN+U single point with independent-particle optics (20 atoms, 196 k-points, 1 k-point for the optics, 71 empty bands, spin-polarised): 32 s on 16 vCPUs (AMD EPYC).", "Together these used 29 vCPU-minutes."]}}